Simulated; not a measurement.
{"formula": "K3Y3PaS8", "space_group": "R-3m", "property": "electric field gradients and quadrupole couplings", "method": {"name": "r²SCAN+rVV10", "program": "dft", "known_error": "In our tests on 74 crystals, none a known magnet or with a U, 83 quadrupole couplings lay typically 10% from the measured ones, but small ones can be far off, and in four salts with nearly degenerate d orbitals Fe's Mössbauer splittings were mostly 1.6 to 3 times too large."}, "notes": ["The gradients are for atoms at rest. Vzz is the tensor's principal value of largest size. A coupling is the size of eQVzz/h, for the isotope's tabulated quadrupole moment Q (Stone, IAEA, INDC(NDS)-0833, 2021). A site's number counts its element's sites in the structure's order.", "Spin–orbit coupling is left out, which can move the gradients at and beside Pa. In our tests it moved some heavy elements' by next to nothing, and Bi's in Bi₂Se₃ by over half.", "The gradients are those of the magnetic state, whose order, uneven filling of the orbitals or slight distortion can give a site a gradient or an asymmetry that the structure's symmetry forbids. Where it makes a site's atoms differ, the largest is given. An NQR line leaves out the hyperfine field of that order, which would split it.", "The remaining notes are on the crystal's structure and ground state.", "Few compounds of Pa have been made, so a missing competing phase is likelier than usual.", "A partly filled 5f shell has several states in r²SCAN, and a calculation can end in one that is up to 0.1 eV per atom above the lowest, with another gap and another ranking of the magnetic orders.", "r²SCAN puts the filled 5f levels of protactinium too high and the empty ones too low, so the real gap may be much wider than r²SCAN's.", "With spin–orbit coupling a gap in r²SCAN+rVV10 is usually too narrow, so it needn't be nearer the real one than the gap without.", "r²SCAN+rVV10 can choose the wrong magnetic order, or give one to a crystal that really has none."], "caution": "The crystal's structure or ground state is in some doubt; see the notes after the results.", "structure": {"cell": {"a": 8.042, "c": 22.028}, "sites": [["K", "9d", 0.5, 0, 0.5], ["Y", "9e", 0.5, 0, 0], ["Pa", "3a", 0, 0, 0], ["S", "6c", 0, 0, 0.2659], ["S", "18h", 0.1659, 0.8341, 0.0669]], "relaxed_in": "r²SCAN+rVV10", "starting_structure": "a calculated one from the Alexandria database"}, "values": {"sites": {"K": {"Vzz_1e21_V_per_m2": -1.66, "asymmetry": 0.35, "Vzz_axis": "along c", "isotope": "39K", "quadrupole_coupling_size_MHz": 2.41, "highest_NQR_line_MHz": 1.23}, "Y": {"Vzz_1e21_V_per_m2": 2.28, "asymmetry": 0.1}, "Pa": {"Vzz_1e21_V_per_m2": null}, "S1": {"Vzz_1e21_V_per_m2": 0.21, "asymmetry": 0.0, "isotope": "33S", "quadrupole_coupling_size_MHz": 0.357, "highest_NQR_line_MHz": 0.179}, "S2": {"Vzz_1e21_V_per_m2": -1.45, "asymmetry": 0.12, "isotope": "33S", "quadrupole_coupling_size_MHz": 2.44, "highest_NQR_line_MHz": 1.22}}}, "ground_state": {"method": "r²SCAN+rVV10", "program": "dft", "energy_above_hull_meV_per_atom": 21, "magnetic_order": "ferromagnetic", "kind_of_order_is_decided_in_this_method": false}, "notes_on_the_results": {"notes": ["In 10²¹ V/m², Vzz comes out as +14.7 (asymmetry 0.00) at Pa. That isn't given as a value, since the f shell may be partly filled, and this calculation can't be relied on for which of its orbitals are filled.", "The remaining notes are on the crystal's structure and ground state.", "The ground state's moments on protactinium are the spins alone, without the orbital moments that spin–orbit coupling brings. The real moments on protactinium, and their order, may be quite different, or they may vanish.", "The magnetic order is undecided, since the lowest states are too close to rank with confidence. The spins lie 8.0 Å or more apart and hardly couple, so they would be paramagnetic at all but the lowest temperatures.", "The gap depends on the order: in r²SCAN+rVV10 and on the same k-points, another state, with opposed spins and no net moment, has a gap that is 0.06 eV wider."]}, "run_times": {"this_property": ["r²SCAN+rVV10 single point with electric field gradients (15 atoms, 128 k-points, spin-polarised): 37 s on 16 vCPUs (Intel Xeon)."]}}